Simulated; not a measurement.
{"formula": "Ag3BiTe4", "space_group": "C2/m", "property": "band gap", "method": {"name": "HSE06, without phonons or spin–orbit coupling, but for the values that name the coupling", "program": "dft", "known_error": "In our tests HSE06 closed several narrow gaps, of up to 0.3 eV, and an optical one of 0.75 eV. A zero can also be false where the real crystal has a lower symmetry."}, "notes": ["The calculation keeps the crystal's symmetry, so it could miss a gap that needs orbitals or charges to order, or atoms to pair."], "structure": {"cell": {"a": 11.753, "b": 8.454, "c": 4.376, "beta": 89.9}, "sites": [["Ag", "2a", 0, 0, 0], ["Ag", "4f", 0.25, 0.25, 0.5], ["Bi", "2b", 0, 0.5, 0], ["Te", "4h", 0, 0.2374, 0.5], ["Te", "4i", 0.24, 0, 0.9055]], "relaxed_in": "r²SCAN+rVV10", "starting_structure": "a calculated one from the Alexandria database"}, "values": {"band_gap_eV": 0.0, "band_gap_with_spin_orbit_eV": 0.0}, "ground_state": {"method": "r²SCAN+rVV10", "program": "dft", "energy_above_hull_meV_per_atom": 42, "band_gap_eV": 0.0, "band_gap_with_spin_orbit_eV": 0.0, "magnetic_order": "none"}, "notes_on_the_results": {"notes": ["When HSE06 is made self-consistent with spin–orbit coupling, there is still no gap."]}, "run_times": {"this_property": ["HSE06 single point with band energies (8 atoms, 90 k-points, bands at 9 k-points): 3.5 min on 16 vCPUs (AMD EPYC).", "HSE06 single point (8 atoms, 90 k-points): 57 s on 16 vCPUs (AMD EPYC).", "r²SCAN+SOC single point with band energies (8 atoms, 120 k-points, with a search for the band edges): 4.5 min on 16 vCPUs (AMD EPYC).", "HSE06+SOC single point with band energies (8 atoms, 90 k-points, bands at 3 k-points): 15 min on 32 vCPUs (AMD EPYC).", "r²SCAN single point (8 atoms, 48 k-points): 5 s on 4 vCPUs (AMD EPYC).", "r²SCAN single point (8 atoms, 384 k-points): 7 s on 16 vCPUs (AMD EPYC).", "r²SCAN single point with band energies (8 atoms, 224 k-points, bands at 268 k-points): 13 s on 16 vCPUs (AMD EPYC).", "Together these used 11 vCPU-hours."]}}